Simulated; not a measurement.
{"formula": "Tl2TeI2Cl4", "space_group": "I4/m", "property": "relaxed structure and formation energy", "method": {"name": "r²SCAN+rVV10", "program": "our DFT code"}, "notes": ["A learned potential took the relaxation's first steps, and DFT finished it. No distortion of lower symmetry was looked for, except any that an order of spins or orbitals brings, so the crystal may be unstable against one.", "The values with spin–orbit coupling rest on a further run, with no atom moved. All the others leave it out. In our tests on six compounds, our DFT code and VASP differed by 0.01 eV per atom on average in the coupling's effect on the formation energy.", "The hull is built from a list of measured and predicted phases of these elements, in the same method. Most of those were relaxed by a learned potential and then loosely by DFT, which in a few left the potential's cell as it was.", "Without spin–orbit coupling, which lowers free atoms of Tl, Pb, Bi and Po, the cohesive energy is too high.", "Our list of phases has no other structure of this formula, so none was compared.", "Without spin–orbit coupling, the gap in r²SCAN+rVV10 of a halide of Tl or Pb is typically about 10% too narrow."], "values": {"formation_energy_eV_per_atom": -0.822, "energy_above_hull_meV_per_atom": 8, "cohesive_energy_eV_per_atom": 2.53, "band_gap_eV": 1.97, "gap_is_direct": false, "least_direct_gap_eV": 2.37, "density_g_per_cm3": 5.37, "volume_Å3_per_atom": 32.01, "magnetic_order": "none", "formation_energy_with_spin_orbit_eV_per_atom": -0.775, "band_gap_with_spin_orbit_eV": 1.88, "least_direct_gap_with_spin_orbit_eV": 2.19, "dimensions_of_bonding": 3, "is_polar": false, "nearest_neighbours_Å": {"Te–Cl": 2.55, "Te–I": 2.95, "Tl–Cl": 3.35}, "neighbours": {"Tl": "4 Cl at 3.35 Å and 4 I at 3.61 Å", "Te": "4 Cl at 2.55 Å and 2 I at 2.95 Å [TeCl₄I₂ octahedron]", "I": "1 Te at 2.95 Å and 4 Tl at 3.61 Å", "Cl": "1 Te at 2.55 Å and 2 Tl at 3.35 Å"}, "lowest_mixture_of_other_formulas": [{"formula": "Tl2TeCl6", "space_group": "P2_1/c", "share_of_atoms": 0.667, "formation_energy_eV_per_atom": -1.033, "structure_is_by_analogy": true}, {"formula": "Tl2TeI6", "space_group": "P2_1/c", "share_of_atoms": 0.333, "formation_energy_eV_per_atom": -0.426, "structure_is_from": "the Materials Project"}], "energy_above_that_mixture_meV_per_atom": 8}, "structure": {"cell": {"a": 7.208, "c": 11.088}, "sites": [["Tl", "4d", 0, 0.5, 0.25], ["Te", "2a", 0, 0, 0], ["I", "4e", 0, 0, 0.2657], ["Cl", "8h", 0.1764, 0.3064, 0]], "relaxed_in": "r²SCAN+rVV10", "before_relaxation": {"source": "a calculated one, made by putting other elements into a structure from the Materials Project or the Crystallography Open Database and relaxing it with the learned potential PET-OMat", "space_group": "I4/m", "cell": {"a": 7.656, "c": 11.235}, "sites": [["Tl", "4d", 0, 0.5, 0.25], ["Te", "2a", 0, 0, 0], ["I", "4e", 0, 0, 0.2646], ["Cl", "8h", 0.1484, 0.3007, 0]]}}, "notes_on_the_results": {"notes": ["Through its 4 I and 4 Cl, Tl shares edges with 6 Tl and 4 Te, and corners with 4 Tl. Through its 2 I and 4 Cl, Te shares edges with 8 Tl.", "The formation energy is relative to hcp Tl, trigonal Te, solid I₂ and Cl₂ molecules.", "The Tl₂TeCl₆ in the mixture lies 2 meV per atom below a measured form, which is in space group Fm-3m (COD 1010192).", "No moments survive from a start with parallel spins.", "The band gap is indirect, from the zone-boundary point k = (0, 0, 1) to the zone-boundary point k = (0.5, 0, 0.5). The least direct gap lies at the zone-boundary point k = (0.5, 0, 0.5). Here k is in the reciprocal axes of the conventional cell."], "on_the_method": {"known_error": "On compounds with a large volume per atom in our tests, it missed measured formation enthalpies by 0.06 eV per atom and volumes by 1.7% on average. Its competing phases and elements may have used any of our builds. Put on one zero, their energies agreed within 0.13 meV per atom in nine of ten, but about one magnetic run in fifty ended in another state."}}, "run_times": {"relaxation_and_ground_state": ["Our DFT code, r²SCAN+rVV10 single point, 2 runs (9 atoms, 3×3×3 k-mesh): 6 s and 11 s (spin-polarised) on 4 vCPUs (AMD EPYC).", "Our DFT code, r²SCAN+rVV10 relaxation (9 atoms, 3×3×3 k-mesh, 6 steps): 11 s on 4 vCPUs (AMD EPYC).", "Our DFT code, r²SCAN+rVV10 relaxation (9 atoms, 5×5×5 k-mesh, 3 steps): 6 s on 16 vCPUs (AMD EPYC).", "Our DFT code, r²SCAN+rVV10 single point with band energies (9 atoms, 32 k-points, bands at 55 k-points): 6 s on 16 vCPUs (AMD EPYC).", "Our DFT code, r²SCAN+rVV10 single point with band energies (9 atoms, 32 k-points, bands at 29 k-points): 11 s on 4 vCPUs (AMD EPYC).", "Our DFT code, r²SCAN+rVV10+SOC single point with band energies (9 atoms, 3×3×3 k-mesh, bands at 9 k-points): 5 s on 16 vCPUs (Intel Xeon).", "Together these used 7.1 vCPU-minutes."]}}